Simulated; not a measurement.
{"formula": "HoCuS2", "space_group": "Pnma", "property": "point defect", "of": {"defect": "Mg on Ho's site"}, "method": {"name": "r²SCAN supercell at one k-point, searched from several starting structures in PBEsol, corrected for its size, and set against HSE06's band edges", "program": "VASP 6.6.1, with our DFT code for the band edges and the permittivity, and pydefect 0.10.1 for the correction", "known_error": "Twenty-four acceptors' levels were 0.26 eV from measured ones on average, and mostly too deep; formation energies were 0.5 eV off for Schottky and Frenkel pairs, nearly all in halides, and a like calculation of neutral oxygen vacancies was 0.8 eV off."}, "notes": ["Charges from +1 to −1 were calculated, in a supercell of 64 atoms whose images lie 10.0 Å apart. There, at one mean-value k-point, away from Γ, VASP relaxed nine defect structures with PBEsol, and then, with r²SCAN, the best at each charge that the defect held. A relaxation stops, often at its first step in the second functional, once it is predicted to gain under 4 meV more in the first or 8 meV in the second, and that gain is counted. One that runs out of steps may have up to 50 meV left. The size correction (after Kumagai and Oba) uses a static permittivity of 13.4 to 16.3 by axis.", "Aligned by the mean electrostatic potential, HSE06's valence-band top lies 0.63 eV below r²SCAN's, and its conduction-band bottom 0.09 eV above r²SCAN's, whose gap is 1.90 eV with the supercell's settings. The 4f electrons of Ho are held in the core, so any band edge, level or trapping that they would bring is left out. Unless it is said below, a deep level stays put while those edges move, so its depth changes by that edge's shift.", "The remaining notes are on the crystal's structure and ground state.", "Ho is calculated as trivalent, with its 4f electrons held in the core, so their moment and levels are left out. Its PAW file is pslibrary's, regenerated with an added f projector that was set by agreement with VASP.", "r²SCAN puts Cu's and Ag's filled d levels too high, so such a compound's gap is typically 0.6 to 1.1 eV too narrow, and can close."], "caution": "Some of these results are doubtful; see the notes after them.", "structure": {"cell": {"a": 13.345, "b": 3.925, "c": 6.225}, "sites": [["Ho", "4c", 0.1342, 0.25, 0.0009], ["Cu", "4c", 0.4562, 0.25, 0.1225], ["S", "4c", 0.2965, 0.25, 0.258], ["S", "4c", 0.4606, 0.25, 0.7452]], "relaxed_in": "r²SCAN", "starting_structure": "a measured one from the Crystallography Open Database"}, "values": {"host_band_gap_eV": 2.63, "stable_charges": [0, -1], "further_charges_may_be_stable": true, "transition_levels": [{"charges": "0/-1", "above_valence_band_eV": null, "below_conduction_band_eV": null}], "formation_energy_with_fermi_level_at_valence_band_top_eV": {"+1": 1.87, "0": null, "-1": 1.29}, "formation_energy_with_fermi_level_in_mid_gap_eV": -0.02, "growth_for_these_energies": {"favours_the_defect": "most", "chemical_potentials_from_elements_at_0_K_eV": {"Mg": -2.98, "Ho": -5.5}, "in_equilibrium_with": ["solid CuS from the Materials Project", "solid MgS from the Materials Project"]}}, "ground_state": {"method": "r²SCAN", "program": "our DFT code", "energy_above_hull_meV_per_atom": 0, "magnetic_order_without_4f_moments": "none"}, "notes_on_the_results": {"notes": ["The level (0/−1) isn't settled: at a charge of 0, the search for a trapped hole found only one that has at most a quarter of its orbital on any one atom, and whose depth this method can't give. It isn't known whether the defect can turn positive.", "At a charge of −1, it has 6 S at 2.49 to 2.85 Å, where Ho had 6 S at 2.64 to 2.79 Å.", "At a charge of +1 it or the atoms near it can rearrange, but the best such structure that was found misses being stable by 0.63 eV where it comes nearest: it has 5 S at 2.42 to 2.57 Å, where Ho had 6 S at 2.64 to 2.79 Å (of which 1 S is now 3.23 Å away), and lies 0.5 Å off the site, and 2 S atoms have moved 0.9 Å off their sites, and two S have formed a bond of 2.19 Å.", "These further numbers aren't settled. At a charge of 0 the search for a trapped hole found one that is bound by 0.05 eV, but only 22% of it lies on its leading atom. The distortion that traps the hole costs 0.50 eV, so that its light would peak at 2.08 eV.", "These numbers aren't settled, and are only for information. With the Fermi level at the valence-band top, the formation energy came out at 1.24 eV or less at a charge of 0. A bound isn't a run's energy, but that of the next charge with a weakly bound carrier added.", "With the Fermi level less than 1.33 eV below the conduction-band bottom its energy is below zero, so it would form until it had pushed the Fermi level back.", "Only the nearest neighbours are listed, so longer bonds may be left out. HSE06 often makes so wide a gap too narrow, by a few tenths of an eV or, in the widest, by over 2 eV, so levels may lie further from one edge or both than is given, and one just inside the true gap may be missed. The edges' error also passes into the formation energies of charged states, and of those with a shallow or localised carrier."]}, "run_times": {"this_property": ["Our DFT code, r²SCAN single point (16 atoms, 30 k-points): 13 s on 4 vCPUs (AMD EPYC).", "Our DFT code, HSE06 single point with band energies (16 atoms, 30 k-points, bands at 4 k-points): 3.0 min on 16 vCPUs (AMD EPYC).", "Our DFT code, r²SCAN single point with band energies (16 atoms, 64 k-points, bands at 4 k-points): 20 s on 4 vCPUs (AMD EPYC).", "Our DFT code, r²SCAN DFPT Γ-point phonons, permittivity and Born charges with their ground state (16 atoms, 48 k-points, 384-point k-mesh for the field's response in a reduced basis): 8.2 min on 16 vCPUs (AMD EPYC).", "pydefect, finite-size charge corrections, 12 runs: 2 to 3 s each on 4 vCPUs (AMD EPYC), summing to 27 s.", "Its runs, timed or not, include those on the perfect crystal, and any on an element, but not those behind its hull of competing phases."]}}